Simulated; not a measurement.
{"formula": "Ba2TeSe2", "space_group": "I4/mmm", "property": "point defect", "of": {"defect": "F on Se's site"}, "method": {"name": "HSE06 supercell at one k-point, with the atoms held where r²SCAN+rVV10 left them after a search in PBEsol, and corrected for its size", "program": "VASP 6.6.1, with our DFT code for the band gap and the permittivities, and pydefect 0.10.1 for the correction", "known_error": "Twenty donors' levels were 0.13 eV from measured ones on average, but the eight deeper than 0.1 eV were 0.3 off and the worst 1.2; it binds localised holes less deeply than our study in r²SCAN, by up to 2 eV in the widest gaps."}, "notes": ["Charges from +1 to −1 were calculated, in a supercell of 50 atoms whose images lie 11.0 Å apart. There, at one mean-value k-point, away from Γ, VASP relaxed 13 defect structures with PBEsol, and then, with r²SCAN+rVV10, the best at each charge that the defect held. A relaxation stops, often at its first step in the second functional, once it is predicted to gain under 4 meV more in the first or 8 meV in the second, and that gain is counted. One that runs out of steps may have up to 50 meV left. The size correction (after Kumagai and Oba) uses a static permittivity of 12 to 27 by axis.", "Only the nearest neighbours are listed, so longer bonds may be left out.", "The remaining notes are on the crystal's structure and ground state.", "The gap in r²SCAN+rVV10 is typically 20 to 30% too narrow, by our tests."], "structure": {"cell": {"a": 4.527, "c": 16.624}, "sites": [["Ba", "4e", 0, 0, 0.3676], ["Te", "2a", 0, 0, 0], ["Se", "4e", 0, 0, 0.1709]], "relaxed_in": "r²SCAN+rVV10", "starting_structure": "a calculated one from the Alexandria database"}, "values": {"host_band_gap_eV": 1.97, "stable_charges": [1, -1], "further_charges_may_be_stable": true, "transition_levels": [{"charges": "+1/-1", "above_valence_band_eV": 0.88, "below_conduction_band_eV": 1.09}]}, "ground_state": {"method": "r²SCAN+rVV10", "program": "our DFT code", "energy_above_hull_meV_per_atom": 30, "magnetic_order": "none"}, "notes_on_the_results": {"notes": ["VASP then ran HSE06 on four of the defect's structures and on the perfect cell, with the atoms held. Those are the states that were stable in r²SCAN or might become so, and the hybrid hasn't tested any other charge. The valence-band top is the perfect cell's highest level, moved by r²SCAN's step from its k-point to the true top, and the gap of 2.0 eV is HSE06's by our DFT code. These values leave out spin–orbit coupling, which narrows the ground state's gap by 0.09 eV.", "As the Fermi level rises through the gap, the defect's charge goes from +1 to −1. (+1/−1) lies 0.88 eV above the valence-band top and 1.09 eV below the conduction-band bottom. It takes more than one electron at once, but there the charge 0 lies 0.08 eV higher, so near that a negative U isn't shown.", "Counting from the valence-band top, the study from r²SCAN+rVV10's energies, in the same gap, has (+1/0) unsettled at 0.65 eV; (0/−1) at 0.95 eV. That study's energy at a charge of 0 isn't plain r²SCAN's, whose self-interaction tends to spread a carrier. The trapped hole's energy is taken from its orbital, as calculated in the same structure without that carrier.", "At a charge of +1, it has 3 Ba at 2.63 to 2.75 Å and 1 Te at 3.01 Å, where Se had 1 Te at 2.84 Å and 5 Ba at 3.27 Å (of which 2 Ba are now 3.98 to 4.03 Å away), and lies 0.8 Å off the site. At a charge of −1, it has 3 Ba at 2.55 to 2.61 Å, where Se had 1 Te at 2.84 Å and 5 Ba at 3.27 Å (of which 2 Ba are now 4.41 Å away and 1 Te is now 3.39 Å away), and lies 1.3 Å off the site.", "With self-interaction taken out, the study in r²SCAN traps a hole 0.95 eV from the valence-band top, at a charge of 0. Methods can differ by half an eV or more on such a carrier, even on one structure."]}, "run_times": {"this_property": ["Our DFT code, r²SCAN single point, 2 runs (5 atoms): 6 s (75 k-points) and 6 s (243 k-points) on 4 vCPUs (AMD EPYC).", "Our DFT code, r²SCAN single point with band energies, 3 runs (5 atoms, 75 k-points): from 7 s (bands at 16 k-points) to 11 s (bands at 56 k-points) on 4 vCPUs (AMD EPYC), summing to 25 s.", "Our DFT code, HSE06 single point with band energies (5 atoms, 75 k-points, bands at 5 k-points): 60 s on 16 vCPUs (Intel Xeon).", "Our DFT code, r²SCAN single point with band energies (5 atoms, 147 k-points, bands at 4 k-points): 6 s on 4 vCPUs (Intel Xeon).", "Our DFT code, r²SCAN DFPT Γ-point phonons, permittivity and Born charges with their ground state (5 atoms, 100 k-points, 600-point k-mesh for the density and further k-points of its own for the field's response): 98 s on 4 vCPUs (Intel Xeon).", "pydefect, finite-size charge corrections, 33 runs: 2 to 4 s each on 4 vCPUs, summing to 97 s.", "Its runs, timed or not, include those on the perfect crystal, and the semilocal search for the defect's structures."]}}